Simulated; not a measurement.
{"formula": "Zr3Ni4Sb2As2", "space_group": "I-42m", "property": "Seebeck coefficient against doping and temperature", "of": {"carriers": "holes"}, "method": {"name": "Boltzmann equation at a constant relaxation time, on HSE06's bands with spin–orbit coupling, as our own script fitted them to its levels and r²SCAN's", "program": "The DFT code and BoltzTraP2 26.3.1", "known_error": "In our tests on 16 doped crystals with gaps under 1 eV in r²SCAN, it missed 66 measured coefficients by 20 μV/K in the median, and nine in ten by under 70."}, "notes": ["BoltzTraP2 interpolated the bands from 174 k-points that symmetry leaves distinct, and misses further points near the edges by about 2 meV.", "Each mass is that of one parabolic band with as many holes and the same conductivity or Seebeck coefficient. Those are of the holes alone, and count the undoped crystal's own among them.", "The values without an axis are for grains of all orientations side by side.", "While one sign of carrier conducts, the coefficient depends on how the relaxation time changes with energy, and not on its length. The second set of values has scattering in proportion to the density of states, which in doped crystals missed measurements by more, nearly always falling short, and sometimes had the wrong sign.", "The highest power factor is sought among the dopings of 10¹⁷ to 10²¹ per cm³ that give the coefficient the carriers' own sign, and leave the Fermi level within 0.5 eV of the gap.", "Doping only moves the Fermi level in the static crystal's bands, which is crude at 10²¹ per cm³. Phonon drag and polarons are left out, and whether the crystal can be so doped or so heated isn't calculated."], "caution": "Some of these results are doubtful; see the notes after them.", "values": {"net_doping_per_cm3": [1e+18, 1e+19, 1e+20, 1e+21], "seebeck_coefficient_microvolt_per_K": {"300 K": [547, 355, 188, 54], "600 K": [657, 466, 273, 104], "900 K": [114, 488, 324, 143]}, "seebeck_coefficient_with_scattering_by_density_of_states_microvolt_per_K": {"300 K": [426, 238, 114, 26], "600 K": [554, 377, 199, 50], "900 K": [-168, 368, 250, 78]}, "seebeck_coefficient_by_axis_microvolt_per_K": {"a": {"300 K": [549, 356, 191, 55], "600 K": [659, 468, 276, 104], "900 K": [114, 489, 325, 143]}, "c": {"300 K": [544, 352, 184, 52], "600 K": [654, 461, 268, 102], "900 K": [116, 485, 320, 141]}}, "conductivity_over_relaxation_time_1e18_per_ohm_m_s": {"300 K": [0.033, 0.33, 3.2, 34], "600 K": [0.033, 0.33, 3.3, 31], "900 K": [0.095, 0.31, 3.0, 27]}, "conductivity_over_relaxation_time_by_axis_1e18_per_ohm_m_s": {"a": {"300 K": [0.032, 0.32, 3.2, 35], "600 K": [0.033, 0.32, 3.3, 32], "900 K": [0.096, 0.31, 3.0, 27]}, "c": {"300 K": [0.034, 0.34, 3.3, 33], "600 K": [0.033, 0.33, 3.3, 30], "900 K": [0.091, 0.31, 2.9, 26]}}, "undoped_seebeck_coefficient_microvolt_per_K": {"600 K": -141, "900 K": -107}, "undoped_seebeck_coefficient_with_scattering_by_density_of_states_microvolt_per_K": {"600 K": -477, "900 K": -297}, "undoped_seebeck_coefficient_by_axis_microvolt_per_K": {"a": {"600 K": -182, "900 K": -104}, "c": {"600 K": -34, "900 K": -112}}, "undoped_conductivity_over_relaxation_time_1e18_per_ohm_m_s": {"600 K": 0.0038, "900 K": 0.095}, "undoped_conductivity_over_relaxation_time_by_axis_1e18_per_ohm_m_s": {"a": {"600 K": 0.0042, "900 K": 0.097}, "c": {"600 K": 0.0032, "900 K": 0.091}}, "undoped_carriers_of_each_sign_per_cm3": {"600 K": 4.6e+16, "900 K": 1.3e+18}, "fermi_level_below_the_valence_band_top_eV": {"300 K": [-0.08, -0.02, 0.05, 0.22], "600 K": [-0.24, -0.12, 0.0, 0.2], "900 K": [-0.38, -0.25, -0.07, 0.16]}, "conductivity_mass_in_electron_masses": {"300 K": [0.85, 0.86, 0.88, 0.83], "600 K": [0.86, 0.86, 0.86, 0.91], "900 K": [0.94, 0.94, 0.95, 1.1]}, "seebeck_mass_in_electron_masses": {"300 K": [1.5, 1.6, 1.9, 1.8], "600 K": [1.9, 1.9, 1.9, 1.9], "900 K": [1.9, 1.9, 1.9, 1.9]}, "highest_power_factor_over_relaxation_time_1e10_W_per_m_K2_s": {"300 K": 14, "600 K": 36, "900 K": 55}, "doping_at_that_power_factor_per_cm3": {"300 K": 3e+20, "600 K": 5e+20, "900 K": 8e+20}, "seebeck_coefficient_at_that_power_factor_microvolt_per_K": {"300 K": 116, "600 K": 146, "900 K": 162}, "gap_of_these_bands_eV": 0.75}, "structure": {"cell": {"a": 5.995, "c": 11.486}, "sites": [["Zr", "2a", 0, 0, 0], ["Zr", "4d", 0, 0.5, 0.25], ["Ni", "8i", 0.2433, 0.2433, 0.1225], ["Sb", "4e", 0, 0, 0.2653], ["As", "4c", 0, 0.5, 0]], "relaxed_in": "r²SCAN", "starting_structure": "a calculated one from the Open Quantum Materials Database"}, "ground_state": {"method": "r²SCAN", "program": "dft", "energy_above_hull_meV_per_atom": 70, "magnetic_order": "none"}, "notes_on_the_results": {"notes": ["The bands are r²SCAN's, corrected by a fit to HSE06's own levels at 47 k-points. Near the edges the fit misses a point that is left out of it by about 16 meV, on average.", "The bands have a gap of 0.75 eV, against a gap of 0.59 eV in r²SCAN with spin–orbit coupling. HSE06 was made self-consistent on a thin k-mesh, which can widen a narrow gap by about 0.05 eV.", "Within 0.3 eV of their top, the valence bands have maxima at Γ (one valley), at Γ (one valley, 0.04 eV lower) and at Γ (one valley, 0.12 eV lower). Near the valence band's top the fit misses one of HSE06's own levels by 32 meV, so a valley there may be only the fit's, and the holes' masses and coefficients may be well off.", "The undoped crystal's own electrons and holes change the coefficient by 10 μV/K or more up to 10¹⁹ per cm³ at 900 K, and the second set's often at heavier doping and lower temperature too. Those values hang on the gap, and on giving electrons and holes the same relaxation time.", "The undoped values hang on the gap, and the coefficient above all on the assumption that electrons and holes have the same relaxation time. At 600 K they hold only for a perfect crystal, since a real one's defects can outnumber so few carriers. At 300 K the gap is too wide for the sums to give them.", "The remaining notes are on the crystal's structure and ground state.", "Without spin–orbit coupling, a narrow gap in r²SCAN of a compound of Sb, Te, Hg or Tl can be too wide as well as too narrow."]}, "run_times": {"this_property": ["r²SCAN+SOC single point with band energies, 7 runs (11 atoms, 5×5×5 k-mesh): from 21 s (bands at 5 k-points) to 72 s (bands at 81 k-points) on 16 vCPUs (Intel Xeon), summing to 5.0 min.", "Gaussian-process model of a hybrid's correction to the bands, 4 runs: 1 to 2 s each on 4 vCPUs (AMD EPYC), summing to 7 s.", "HSE06+SOC single point with band energies, 3 runs (11 atoms, 16 k-points, light settings): from 2.4 min (bands at 12 k-points) to 6.7 min (bands at 18 k-points) on 16 vCPUs, summing to 14 min.", "BoltzTraP2, band interpolation and Boltzmann transport (11 atoms, 18 bands, 174 irreducible k-points): 5 s on 4 vCPUs (AMD EPYC).", "BoltzTraP2, band interpolation and search for valleys (11 atoms, 18 bands, 174 irreducible k-points): 2 s on 4 vCPUs (AMD EPYC).", "Together these used 5.1 vCPU-hours."]}}